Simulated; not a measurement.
{"step": "cyclo[C(C(CH2)(CH3))CHCHC(CH2)CHCH]* → cyclo[C(C(CH)(CH3))CHCHC(CH2)CHCH]* + H*", "face": "Ru(0001)", "about": "Part of a network of reactions for the thermal atomic layer deposition of Ru on itself. The slab was cut from the crystal at rev-vdW-DF2's lattice (a = 2.711, c = 4.276 Å), and is 6.4 Å thick, with its lowest 50% of atoms held. In rev-vdW-DF2's tests of this slab with Cl, CO and an adatom, a finer k-mesh than the energies' moved an energy of adsorption by up to 0.01 eV (0.5%), a wider cell (where the site was the same) by 0.01 eV (0.6%), and more held layers by 0.07 eV (3.3%), where the percentages are of those energies' mean size.", "method": "Plane-wave PAW DFT in our DFT code. rev-vdW-DF2 made the structures and vibrations, from starts that learned potentials proposed, and r²SCAN+rVV10, optB88-vdW and RPBE are single points on those structures. optB88-vdW is close kin to rev-vdW-DF2, so their agreement shows little, and RPBE has no dispersion, so it binds large fragments too weakly. A star marks what is adsorbed. Each fragment is alone in its cell on a clean face, where a film that grows is crowded and rough. Energies are electronic, with no zero-point energy unless they say so. The slab is Ru100, with its lowest 50 atoms held, in a cell of 1.59 nm² by 25 Å, with a dipole correction. Its k-mesh is 2×2 shifted for structures and 3×3 shifted for energies, which are extrapolated from a Gaussian smearing of 0.2 eV. Each energy had a search for lower electronic states. rev-vdW-DF2's also tested for a magnet, and the other methods have spin only where it found one. Wavenumbers are with the slab held still, so by the reduced mass the stretch of a bond to one of its atoms is too low, by up to about half where that atom is much the lighter. Reactants and products are each at their lowest found, and apart, from runs that aren't among those timed here. Atoms count as bonded within 1.22 times the sum of their covalent radii plus 0.1 Å, and hollows of different stacking aren't told apart.", "search": "The learned potential PET-MAD began 18 scans and 40 guesses with the bonds half made, and refined the lowest, which it also tried at 24 other places. Another learned potential climbed from 32 copies of the lowest tops. DFT tried 3 of the lowest paths, and a lower one may exist. Moves between sites and conformers are taken to be faster than the step. One calculator jumped between all these structures, which is the likely cause of any warning on its trajectory's energy.", "known_errors": ["Against 15 barriers of small molecules on Ru, Rh, Ir and NiAl, derived from measurements (three are those of functionals that match molecular beams, one of them RPBE), the mean absolute error was 0.41 eV (46% of the mean size) in rev-vdW-DF2, 0.50 (55%) in r²SCAN+rVV10, 0.35 (39%) in optB88-vdW and 0.16 (18%) in RPBE. On average rev-vdW-DF2 put the 7 from the gas 0.56 eV (77%) too low, the 5 splittings on the surface 0.29 eV (31%) too low and the 3 recombinations 0.28 eV (22%) too high. In rev-vdW-DF2, 29 differences between them of over 0.2 eV (0.87 on average) were 58% off, and 86% had the right sign. So rev-vdW-DF2 missed our pass mark (0.2 eV and 25%, with differences under 50% off and 85% right in sign). RPBE met it. Trends between faces are barely tested. No measured case had a halogen, a precursor or a large ligand, or was on Mo or a silicide.", "A random 162 steps were searched again on PET-MAD alone, about three times as hard and from another seed. In rev-vdW-DF2 its top was over 0.1 eV lower (about 14% of a typical barrier) in 24, and that much higher in 11. Only 10 of the lower ones were converged saddles that lead to the products, and those were at most 0.5 eV lower.", "As a test of the program alone, VASP made r²SCAN+rVV10 single points on the same structures for 1099 steps of smaller fragments without spin. Its barriers differed from our DFT code's by a mean 0.004 eV (0.6% of their mean size), and by at most 0.03."], "outcome": "The top is a saddle that was converged on DFT's forces, with a negative curvature along its mode. DFT relaxations from its two sides gave the structures before and after it. Those could stop at 0.05 eV/Å, so either may be a shelf and no true minimum.", "top_above_the_reactants_eV": {"rev-vdW-DF2": 0.5, "r²SCAN+rVV10": 0.52, "optB88-vdW": 0.54, "RPBE": 0.48, "range": "0.06 eV, 12% of their mean size (0.04 eV without RPBE)"}, "reaction_energy_eV": {"rev-vdW-DF2": -0.22, "r²SCAN+rVV10": -0.25, "optB88-vdW": -0.17, "RPBE": -0.22, "range": "0.08 eV, 37% of their mean size (0.08 eV without RPBE)", "signs": "agree"}, "rates": {"about": "By transition-state theory, at kT/h over the highest in free energy of the top and the two sides, with no tunnelling, diffusion or count of equivalent paths. Where two fragments meet, a constant is per site, and is to be multiplied by both coverages. The adsorbate's atoms vibrate harmonically on a rigid slab, with imaginary modes and those under 50 cm⁻¹ raised to that, which understates the entropy of what is loosely bound.", "°C": [200, 300, 400], "forward": {"rev-vdW-DF2_zero_point_change_to_the_top_eV": -0.11, "rev-vdW-DF2_prefactor_over_the_top_at_300_°C_per_s": "7.8e+12", "log10_rate_constant_per_s": {"rev-vdW-DF2": [8.7, 9.4, 10.0], "r²SCAN+rVV10": [8.5, 9.3, 9.9], "optB88-vdW": [8.2, 9.1, 9.7], "RPBE": [8.9, 9.6, 10.2], "range": [0.7, 0.5, 0.5], "range_without_RPBE": [0.5, 0.3, 0.3]}}, "backward": {"rev-vdW-DF2_zero_point_change_to_the_top_eV": 0.01, "rev-vdW-DF2_prefactor_over_the_top_at_300_°C_per_s": "9.5e+12", "log10_rate_constant_per_s": {"rev-vdW-DF2": [5.1, 6.5, 7.5], "r²SCAN+rVV10": [4.6, 6.1, 7.2], "optB88-vdW": [5.2, 6.6, 7.6], "RPBE": [5.3, 6.7, 7.7], "range": [0.7, 0.6, 0.5], "range_without_RPBE": [0.6, 0.5, 0.4]}}}, "in_rev-vdW-DF2": {"apart": {"cyclo[C(C(CH2)(CH3))CHCHC(CH2)CHCH]*": "C to 1 Ru (×7); C to 2 Ru", "cyclo[C(C(CH)(CH3))CHCHC(CH2)CHCH]*": "C to 3 Ru; C to 1 Ru (×7)", "H*": "H to 3 Ru"}, "along_the_path": {"before": {"eV_against_the_top_on_the_structures_mesh": -0.35, "parting_C11–H12_Å": 1.13, "bonded": "C to 1 Ru (×8); C to 3 Ru"}, "top": {"eV_against_the_top_on_the_structures_mesh": 0.0, "parting_C11–H12_Å": 1.57, "bonded": "C to 1 Ru (×8); C to 3 Ru; H to 1 Ru"}, "after": {"eV_against_the_top_on_the_structures_mesh": -0.63, "parting_C11–H12_Å": 3.1, "bonded": "C to 1 Ru (×8); C to 3 Ru; H to 3 Ru; H to 1 Ru"}}, "at_the_top": {"bonds_to_the_slab_Å": {"C1–Ru(s)": [2.25], "C4–Ru(s)": [2.14], "C5–Ru(s)": [2.33], "C7–Ru(s)": [2.2], "C9–Ru(s)": [2.51], "C10–Ru(s)": [2.17], "C11–Ru(s)": [2.09, 2.18, 2.25], "H12–Ru(s)": [1.68], "C18–Ru(s)": [2.16], "C20–Ru(s)": [2.45]}, "own_bonds_Å": {"C1–C4": 1.44, "C4–C5": 1.46, "C5–C7": 1.43, "C7–C9": 1.46, "C9–C10": 1.46, "C10–C11": 1.46, "C11–H13": 1.15, "C10–C14": 1.51, "C9–C18": 1.45, "C4–C20": 1.45, "C18–C20": 1.43}, "bader_charge_e": -0.81, "bader_charges_e": {"C1": -0.18, "C4": -0.08, "C5": -0.1, "C7": -0.1, "C9": -0.05, "C10": -0.07, "C11": -0.35, "C14": 0.03, "C18": -0.11, "C20": -0.11}, "work_function_eV": {"clean": 5.29, "with_it": 4.33}, "d_band_centre_of_the_bonded_atoms_when_clean_eV": -1.46, "largest_move_of_a_slab_atom_Å": 0.14, "wavenumbers_cm-1": "855i 80 86 131 180 194 253 282 292 308 339 348 364 403 466 489 504 528 562 582 602 643 677 698 749 761 786 830 853 897 908 931 952 954 996 1018 1060 1110 1113 1202 1209 1249 1291 1298 1351 1359 1379 1386 1402 1424 1427 1450 1764 2444 2912 2958 2978 2979 3011 3022 3033 3079 3088", "structure_Å": "C1 0.00 0.00 2.09; H2 -0.87 -0.57 2.44; H3 0.96 -0.45 2.39; C4 -0.10 1.44 2.15; C5 1.07 2.31 2.19; H6 2.01 1.87 2.51; C7 0.92 3.73 2.26; H8 1.75 4.32 2.65; C9 -0.40 4.35 2.15; C10 -0.53 5.80 2.21; C11 -1.66 6.43 1.53; H12 -3.10 5.85 1.77; H13 -1.83 7.50 1.93; C14 0.32 6.62 3.15; H15 -0.03 6.49 4.19; H16 1.38 6.34 3.11; H17 0.26 7.69 2.89; C18 -1.56 3.49 2.18; H19 -2.50 3.89 2.57; C20 -1.41 2.07 2.12; H21 -2.27 1.45 2.39; Ru(s) -0.24 0.95 0.07; Ru(s) 1.20 3.36 0.11; Ru(s) -0.20 5.74 0.07; Ru(s) -3.00 5.70 0.09; Ru(s) -1.58 8.11 0.02; Ru(s) -1.64 3.34 0.03"}}, "notes": ["Whatever has over nine atoms other than H is in a wider cell than the rest. Each energy is taken against its own cell's clean slab."], "run_times": ["a search for a fragment's poses with the learned potential PET-MAD (121 atoms): 779 s on 16 vCPUs (AMD EPYC).", "a search for a step's saddles with the learned potential PET-MAD (121 atoms): 839 s on 16 vCPUs (AMD EPYC).", "rev-vdW-DF2 search for a saddle and its ends in our DFT code, with the learned potential PET-MAD choosing the steps (121 atoms): 2,051 s on 16 vCPUs (AMD EPYC).", "rev-vdW-DF2 relaxation of a slab in our DFT code (100 atoms): 82 s on 16 vCPUs (AMD EPYC).", "rev-vdW-DF2 single point on a slab in our DFT code, with a search for lower electronic states, 3 runs (100 to 121 atoms): 47 to 1,213 s each on 16 vCPUs (AMD EPYC).", "r²SCAN+rVV10 single point on a slab in our DFT code, with a search for lower electronic states, 2 runs (100 to 121 atoms): 266 to 477 s each on 16 vCPUs (AMD EPYC).", "optB88-vdW single point on a slab in our DFT code, with a search for lower electronic states, 2 runs (100 to 121 atoms): 78 to 147 s each on 16 vCPUs (AMD EPYC).", "RPBE single point on a slab in our DFT code, with a search for lower electronic states, 2 runs (100 to 121 atoms): 54 to 155 s each on 16 vCPUs (AMD EPYC).", "searches for saddles and their ends with a learned potential, and not DFT (121 atoms): 22 s on one shared H100.", "rev-vdW-DF2 force constants of an adsorbate by finite differences in our DFT code, 4 runs (121 atoms): 1,212 to 1,723 s each on 16 vCPUs (AMD EPYC)."]}